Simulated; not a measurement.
{"formula": "ScRhIn", "space_group": "P-62m", "property": "orbital make-up of the electronic states", "method": {"name": "r²SCAN, with Löwdin's projections of the states", "program": "our DFT code", "known_error": "In our tests on 61 crystals, our DFT code and VASP agreed within 0.05 eV on a centre and 1 point on a share nine times in ten, but another choice of orbitals often changes a share by 10 to 60% of itself, and typically moves a centre by 0.1 eV, or by 0.3 for an early metal's d and 0.7 for a metal's p."}, "notes": ["Our DFT code projects the states on free atoms' orbitals, made orthogonal by Löwdin's method, and our own script averages over energy, so counts and shares are approximate.", "A shell's centre is the mean energy of the middle 80% of its filled states, over all its element's atoms, and its marks are the means around their 10% and 90% points. Its count includes its share of the bonds, so a formally empty shell has one too.", "Energies are from the Fermi level, and states are counted down to −12 eV, or −17 for Sc 3d, In 5s and In 5p. A shell may have gaps between its marks, so its centre is a mean and needn't be a level. Weight in a distant band can pull a mark far out, and the centre too.", "Densities of states are of both spins, and are converged to about 5%, except beside narrow peaks and in dips. Those at the Fermi level are averaged over about 0.1 eV, so beside a steep edge they take in its tail.", "The rest of the states lies in shells that aren't named, such as most elements' outer s, or in no orbital, as between the atoms. Most metals' empty p shells aren't projected on, so their neighbours' counts and shares take in part of that weight.", "The d shell of Sc is wide enough to take in part of the neighbours' states, so its weight in the filled states and at the Fermi level can be too high.", "These states are calculated without spin–orbit coupling, which would split In 5p."], "caution": "The crystal's structure or ground state is in some doubt; see the notes after the results.", "structure": {"cell": {"a": 7.691, "c": 3.265}, "sites": [["Sc", "3f", 0.3919, 0, 0], ["Rh", "1a", 0, 0, 0], ["Rh", "2d", "1/3", "2/3", 0.5], ["In", "3g", 0.7201, 0, 0.5]], "relaxed_in": "r²SCAN", "starting_structure": "a calculated one from the Alexandria database"}, "values": {"filled_shells": {"Sc 3d": {"electrons_per_atom": 1.8, "centre_eV": -1.9, "lower_mark_eV": -4.7, "upper_mark_eV": -0.2}, "Rh 4d": {"electrons_per_atom": 8.4, "centre_eV": -2.31, "lower_mark_eV": -3.6, "upper_mark_eV": -1.2}, "In 5s": {"electrons_per_atom": 1.2, "centre_eV": -6.06, "lower_mark_eV": -7.9, "upper_mark_eV": -2.1}, "In 5p": {"electrons_per_atom": 2.3, "centre_eV": -2.71, "lower_mark_eV": -5.7, "upper_mark_eV": -0.3}}, "states_at_the_fermi_level_per_eV_per_atom": 0.63, "mean_states_per_eV_per_atom_in_ranges_from_the_fermi_level": {"−1.5 to 0 eV": 0.64, "−0.3 to 0 eV": 0.85, "0 to 0.3 eV": 0.6, "0 to 1.5 eV": 0.52}, "shares_at_the_fermi_level_percent": {"Sc 3d": 37, "In 5p": 30, "Rh 4d": 23, "In 5s": 2, "the rest": 8}, "states_at_the_fermi_level_per_eV_per_atom_of_its_element": {"Sc 3d": 0.7, "Rh 4d": 0.44, "In 5s": 0.029, "In 5p": 0.57}}, "ground_state": {"method": "r²SCAN", "program": "our DFT code", "energy_above_hull_meV_per_atom": 68, "magnetic_order": "none"}, "notes_on_the_results": {"notes": ["Within 1.5 eV of the Fermi level the density of states, per eV and atom and averaged over about 0.1 eV, is highest (1.40) at the lower end of that range. Within 1.5 eV of the Fermi level it is lowest (0.26) at +0.90 eV.", "The remaining notes are on the crystal's structure and ground state.", "Learned potentials relaxed some other structures of this formula and put them higher, and DFT didn't calculate them, so one may still be lower."]}, "run_times": {"this_property": ["Our DFT code, r²SCAN single point with density of states (9 atoms, 396 k-points, 2,000-point k-mesh for the density of states): 22 s on 16 vCPUs (AMD EPYC)."]}}